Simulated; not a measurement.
{"formula": "I2Cl", "space_group": "C2", "property": "refractive index and optical absorption", "method": {"name": "r²SCAN+rVV10 by independent particles, moved to HSE06's gap, without excitons, local fields, phonons or spin–orbit coupling", "program": "dft", "known_error": "In our tests on 54 crystals with direct gaps over 1.2 eV, it missed the refractive index measured below the gap by 3% on average, while Abbe numbers were about a quarter too high, and absorption near the edge was often only half the measured."}, "notes": ["Local fields would lower the index and the absorption most for light polarised perpendicular to its chains. If p, d or f levels of I form a band edge, spin–orbit coupling mixes them, which can brighten a weak or forbidden transition, though not one that parity forbids.", "The onsets share the error of HSE06's gap. In our tests on 150 semiconductors to which it gave 1 to 4 eV, HSE06 missed the measured gap by 0.3 eV on average, and was up to about 1 eV too narrow in ionic ones.", "Coordinates of k are in the reciprocal axes of the conventional cell.", "The remaining notes are on the crystal's structure and ground state.", "The gap of a halide in r²SCAN+rVV10 is typically 25 to 35% too narrow, by our tests.", "With spin–orbit coupling a gap in r²SCAN+rVV10 is usually too narrow, so it needn't be nearer the real one than the gap without."], "caution": "Some of these results are doubtful; see the notes after them.", "values": {"refractive_index_at_long_wavelengths": 2.53, "electronic_permittivity": 6.39, "refractive_index_at_589_nm": 3.0, "refractive_index_at_589_nm_by_polarisation": {"perpendicular to the bc plane": 2.14, "along b": 2.92, "along c": 3.73}, "birefringence_at_long_wavelengths": 1.049, "birefringence_at_589_nm": 1.583, "abbe_number": null, "onset_of_direct_absorption_at_1_per_μm_eV": 2.43, "onset_above_band_gap_eV": 0.18, "onset_of_direct_absorption_at_10_per_μm_eV": 2.58, "direct_absorption_at_589_nm_per_μm": 0, "efficiency_of_an_ideal_solar_cell_0.5_μm_thick_by_direct_absorption_percent": 12.6}, "structure": {"cell": {"a": 6.967, "b": 5.37, "c": 12.257, "beta": 102.66}, "sites": [["I", "2a", 0, 0, 0], ["I", "2b", 0, 0.3143, 0.5], ["I", "4c", 0.0743, 0.6469, 0.1782], ["Cl", "4c", 0.1605, 0.2906, 0.3312]], "relaxed_in": "r²SCAN+rVV10", "starting_structure": "a calculated one from the Open Quantum Materials Database"}, "ground_state": {"method": "r²SCAN+rVV10", "program": "dft", "energy_above_hull_meV_per_atom": 22, "magnetic_order": "none"}, "notes_on_the_results": {"notes": ["Every transition is moved up by 0.67 eV, which makes the least direct gap 2.43 eV, as in HSE06. The band gap in HSE06 is 2.26 eV, and without phonons nothing is absorbed between the two.", "The transition across r²SCAN+rVV10's least direct gap, at a point near k = (0.75, 0, 0.13), is weak: its Kane energy 2|p|²/m is 0.27 eV, as a mean over polarisations. The first transition at that point whose mean Kane energy is 1 eV or more lies 2.04 eV higher.", "The polarisations' onsets lie close together: their spread, from where one reaches 1 per μm to where all do, is 0.02 eV.", "Up to 9 eV, the mean ε₂, smoothed by 0.1 eV, has peaks of 12 at 3.1 eV, 9.3 at 4.7 eV and 3.1 at 5.7 eV.", "The mean index rises by 0.9194 from 656 to 486 nm, for an Abbe number of 2.2, which doesn't count, since the crystal absorbs at or near those wavelengths.", "Sunlight (AM1.5G) offers 9.6 mA/cm² above the band gap of 2.26 eV, of which a film 500 nm thick on a mirror, with no reflection at its front, absorbs 7.0 by direct transitions. With only the radiative loss of a perfect absorber with that gap, a film's efficiency would be 12.6%.", "Spin–orbit coupling, which is left out, narrows the least direct gap by 0.20 eV, and may move the onsets by as much.", "The remaining notes are on the crystal's structure and ground state.", "The crystal's relaxation moved far from the starting structure."]}, "run_times": {"this_property": ["HSE06 single point with band energies (6 atoms, 50 k-points, bands at 8 k-points): 17 s on 16 vCPUs (AMD EPYC).", "r²SCAN+rVV10 single point with independent-particle optics (6 atoms, 100 k-points, 80 bands, k·p interpolation between the k-points): 65 s on 4 vCPUs (AMD EPYC).", "r²SCAN+rVV10 single point with independent-particle optics (6 atoms, 100 k-points, 1 k-point for the optics, 14 empty bands): 38 s on 4 vCPUs (AMD EPYC).", "Together these used 11 vCPU-minutes."]}}